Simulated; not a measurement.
{"formula": "BaSrMgAsP", "space_group": "Cmc2_1", "property": "Raman spectrum", "method": {"name": "harmonic modes at Γ, from force constants by displacements in r²SCAN+rVV10, and Born charges and Raman tensors by perturbation theory in r²SCAN, with Placzek's formula for a powder's areas at 532 nm and 300 K, off resonance", "program": "The DFT code, with our own scripts for the modes, their symmetries and their areas", "known_error": "In our tests on 40 insulators, half of 110 measured Raman lines were met within 1.4%, and nine in ten within 7%; the line of largest area was the one that is measured strongest in 8 of 10 crystals (whose spectra we took from memory), and no efficiency was set against a measured one."}, "notes": ["Strongest means of largest area. Widths aren't calculated, and a narrow line may stand taller.", "Only a few kinds of bond are examined in naming a mode's motion, so it may also stretch others.", "The remaining notes are on the crystal's structure and ground state.", "The gap in r²SCAN+rVV10 is typically 20 to 30% too narrow, by our tests."], "caution": "Some of these results are doubtful; see the notes after them.", "values": {"lines_allowed_by_symmetry": 27, "strongest_line_cm-1": 290, "strongest_line_percent_of_area": 16, "strongest_line_efficiency_1e-9_per_cm_per_sr": 460, "total_efficiency_1e-9_per_cm_per_sr": 2800, "lines": [{"frequency_cm-1": 67, "symmetry": "A2", "area_percent_of_strongest": 17, "kinetic_energy_and_motion": "Ba 96%"}, {"frequency_cm-1": 68, "symmetry": "A1", "area_percent_of_strongest": 18, "kinetic_energy_and_motion": "Ba 69%, As 21%"}, {"frequency_cm-1": 74, "symmetry": "B1", "area_percent_of_strongest": 17, "kinetic_energy_and_motion": "Ba 57%, Sr 29%"}, {"frequency_cm-1": 84, "symmetry": "B2", "area_percent_of_strongest": "<1", "kinetic_energy_and_motion": "Ba 81%"}, {"frequency_cm-1": 89, "symmetry": "A1", "area_percent_of_strongest": 31, "kinetic_energy_and_motion": "Sr 52%, Ba 31%"}, {"frequency_cm-1": 92, "symmetry": "A1", "area_percent_of_strongest": 79, "kinetic_energy_and_motion": "Sr 44%, Ba 40%"}, {"frequency_cm-1": 112, "symmetry": "A2", "area_percent_of_strongest": 19, "kinetic_energy_and_motion": "Sr 95%"}, {"frequency_cm-1": 116, "symmetry": "B2", "area_percent_of_strongest": 3, "kinetic_energy_and_motion": "Ba 54%, As 30%"}, {"frequency_cm-1": 127, "symmetry": "B2", "area_percent_of_strongest": 8, "kinetic_energy_and_motion": "Sr 32%, As 28%, P 20%"}, {"frequency_cm-1": 130, "symmetry": "A2", "area_percent_of_strongest": 19, "kinetic_energy_and_motion": "As 95%"}, {"frequency_cm-1": 136, "symmetry": "B2", "area_percent_of_strongest": 4, "kinetic_energy_and_motion": "Sr 63%"}, {"frequency_cm-1": 138, "symmetry": "A1", "area_percent_of_strongest": 7, "kinetic_energy_and_motion": "As 57%, Sr 26%"}, {"frequency_cm-1": 145, "symmetry": "A1", "area_percent_of_strongest": 41, "kinetic_energy_and_motion": "As 54%, Sr 38%"}, {"frequency_cm-1": 149, "symmetry": "B1", "area_percent_of_strongest": 11, "kinetic_energy_and_motion": "As 66%, Sr 28%"}, {"frequency_cm-1": 156, "symmetry": "B2", "area_percent_of_strongest": 14, "kinetic_energy_and_motion": "As 70%, Sr 27%"}, {"frequency_cm-1": 157, "symmetry": "A2", "area_percent_of_strongest": 29, "kinetic_energy_and_motion": "P 61%, Mg 37%"}, {"frequency_cm-1": 167, "symmetry": "B1", "area_percent_of_strongest": 24, "kinetic_energy_and_motion": "P 50%, Mg 28%, Sr 18%"}, {"frequency_cm-1": 173, "symmetry": "A1", "area_percent_of_strongest": 78, "kinetic_energy_and_motion": "P 66%, Mg 15%"}, {"frequency_cm-1": 190, "symmetry": "B2", "area_percent_of_strongest": 33, "kinetic_energy_and_motion": "P 42%, As 28%, Mg 21%"}, {"frequency_cm-1": 193, "symmetry": "A1", "area_percent_of_strongest": 42, "kinetic_energy_and_motion": "Mg 79%"}, {"frequency_cm-1": 219, "symmetry": "B2", "area_percent_of_strongest": "<1", "kinetic_energy_and_motion": "P 47%, Mg 24%, Sr 17%"}, {"frequency_cm-1": 232, "symmetry": "A1", "area_percent_of_strongest": 6, "kinetic_energy_and_motion": "P 74%, Mg 21%"}, {"frequency_cm-1": 244, "symmetry": "B2", "area_percent_of_strongest": 1, "kinetic_energy_and_motion": "P 54%, Mg 40%"}, {"frequency_cm-1": 272, "symmetry": "B2", "area_percent_of_strongest": 8, "kinetic_energy_and_motion": "Mg 79%, P 19%"}, {"frequency_cm-1": 290, "symmetry": "A1", "area_percent_of_strongest": 100, "kinetic_energy_and_motion": "Mg 61%, P 33%"}, {"frequency_cm-1": 305, "symmetry": "A2", "area_percent_of_strongest": "<1", "kinetic_energy_and_motion": "Mg 62%, P 37%; stretches Mg–P"}, {"frequency_cm-1": 305, "symmetry": "B1", "area_percent_of_strongest": 3, "kinetic_energy_and_motion": "Mg 61%, P 38%; stretches Mg–P"}], "optical_modes_by_where_symmetry_allows_them": {"Raman": "5A2", "Raman and infrared": "9A1 + 4B1 + 9B2"}, "mean_electronic_permittivity": 7.48}, "structure": {"cell": {"a": 4.463, "b": 17.176, "c": 7.645}, "sites": [["Ba", "4a", 0, 0.2064, 0], ["Sr", "4a", 0, 0.0351, 0.3307], ["Mg", "4a", 0, 0.4073, 0.1768], ["As", "4a", 0, 0.442, 0.5344], ["P", "4a", 0, 0.1624, 0.5974]], "relaxed_in": "r²SCAN+rVV10", "starting_structure": "a calculated one from the Open Quantum Materials Database"}, "ground_state": {"method": "r²SCAN+rVV10", "program": "dft", "energy_above_hull_meV_per_atom": 0, "magnetic_order": "none"}, "notes_on_the_results": {"notes": ["The line at 92 cm⁻¹ is 79% as strong as the strongest, so the calculation's error could make them change places.", "In the vibration at 290 cm⁻¹, with the largest move of an atom taken as 0.1 Å, the first-order changes of length include +0.08 Å for Mg–P (2.60 Å long), −0.07 to −0.06 Å for Mg–As (2.80 to 2.81 Å long), +0.06 Å for Sr–P (2.99 Å long) and −0.04 to −0.01 Å for Ba–P (3.17 to 3.26 Å long, and changing most at 3.26).", "With a least direct gap of only 1.45 eV in r²SCAN+rVV10, the Raman strengths are rough, and in our test a gap of 1.2 eV gave ZnO the wrong strongest line. They grow fast as a gap narrows, so any error in the gap shows in them, and a laser of 2.33 eV that is near the real gap, or above it, gives other strengths, by resonance.", "Polar modes are given at their transverse frequencies, with only the Raman area that is scattered within about 15 cm⁻¹ of those. Their longitudinal and oblique waves scatter at other frequencies, up to 342 cm⁻¹, and are left out of the lines, the total and the shares.", "A separate calculation of its harmonic spectrum, by frozen waves, found no imaginary mode at its own wavevectors."]}, "run_times": {"this_property": ["r²SCAN+rVV10 finite-difference Γ-point phonons with their ground state (10 atoms, 80 k-points): 96 s on 16 vCPUs (AMD EPYC).", "r²SCAN DFPT permittivity and Born charges with their ground state (10 atoms, 80 k-points, further k-points of its own for the field's response): 48 s on 16 vCPUs (AMD EPYC).", "r²SCAN DFPT Raman tensors and χ⁽²⁾ with their ground state (10 atoms, 75 k-points, 726-point k-mesh for the density and further k-points of its own for the field's response): 8.6 min on 16 vCPUs (Intel Xeon).", "Together these used 2.9 vCPU-hours."]}}